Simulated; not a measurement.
{"formula": "Mo2FeNi", "space_group": "P4/mmm", "property": "electric field gradients and quadrupole couplings", "method": {"name": "r²SCAN", "program": "our DFT code", "known_error": "In our tests on 74 crystals, none a known magnet or with a U, 83 quadrupole couplings lay typically 10% from the measured ones, but small ones can be far off, and in four salts with nearly degenerate d orbitals Fe's Mössbauer splittings were mostly 1.6 to 3 times too large."}, "notes": ["The gradients are for atoms at rest. Vzz is the tensor's principal value of largest size. A coupling is the size of eQVzz/h, for the isotope's tabulated quadrupole moment Q (Stone, IAEA, INDC(NDS)-0833, 2021).", "The gradient at Ni is less sure than the known error says. In our repeats of gradients over 0.3 × 10²¹ V/m² that passed our other checks, our DFT code's and VASP's sizes differed by over a quarter at 17 of 48 sites of Ni and 12 of 44 of Ir, against 4% of all others.", "The gradients are those of the magnetic state, whose order, uneven filling of the orbitals or slight distortion can give a site a gradient or an asymmetry that the structure's symmetry forbids. Where it makes a site's atoms differ, the largest is given. An NQR line leaves out the hyperfine field of that order, which would split it.", "The remaining notes are on the crystal's structure and ground state.", "r²SCAN puts the magnetic metals Cr, Fe and Co too low in energy beside many of their compounds, so one that has been made can seem unstable, most of all where that element is among its competing phases.", "r²SCAN can give a metal moments that are too large, or that the real one lacks, and can choose the wrong order."], "caution": "Some of these results are doubtful; see the notes after them.", "values": {"sites": {"Mo": {"Vzz_1e21_V_per_m2": -0.26, "asymmetry": 0.44, "Vzz_axis": "at right angles to c", "isotope": "95Mo", "quadrupole_coupling_size_MHz": 0.136, "highest_NQR_line_MHz": 0.04}, "Fe": {"Vzz_1e21_V_per_m2": -4.02, "asymmetry": 0.0}, "Ni": {"Vzz_1e21_V_per_m2": 0.17, "asymmetry": 0.0, "isotope": "61Ni", "quadrupole_coupling_size_MHz": 0.676, "highest_NQR_line_MHz": 0.338}}}, "structure": {"cell": {"a": 3.745, "c": 3.771}, "sites": [["Mo", "2e", 0, 0.5, 0.5], ["Fe", "1a", 0, 0, 0], ["Ni", "1c", 0.5, 0.5, 0]], "relaxed_in": "r²SCAN", "starting_structure": "a calculated one from the Alexandria database"}, "ground_state": {"method": "r²SCAN", "program": "our DFT code", "energy_above_hull_meV_per_atom": 197, "magnetic_order": "ferrimagnetic", "kind_of_order_is_decided_in_this_method": false}, "notes_on_the_results": {"notes": ["At Mo, a coarser mesh of k-points changes the gradient by 8%.", "By Löwdin's projections, Mo's d orbitals hold 5.43 electrons, and dxy + dx²−y² − (dxz + dyz)/2 − dz² is −0.07, with z along the axis of Vzz. These counts move charge from anions to cations, so they compare only between sites with like neighbours, and to about 0.03 electron. A positive imbalance makes Vzz more positive, but uneven p orbitals, which aren't counted, often outweigh it.", "At Fe and Ni, a coarser mesh of k-points may change the gradient by up to a quarter, or by 0.04 × 10²¹ V/m² where it is small.", "The remaining notes are on the crystal's structure and ground state.", "The magnetic order is undecided, since the lowest states are too close to rank with confidence."]}, "run_times": {"this_property": ["Our DFT code, r²SCAN single point with electric field gradients, 2 runs (4 atoms, spin-polarised): 35 s (7,260 k-points) and 93 s (18,522 k-points) on 16 vCPUs (AMD EPYC).", "Our DFT code, r²SCAN single point (4 atoms, 3,888 k-points, spin-polarised): 94 s on 4 vCPUs (Intel Xeon).", "Together these used 40 vCPU-minutes."]}}